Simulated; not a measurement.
{"material": "amorphous SiO₂/largely crystalline HfO₂ with an oxide layer of 50% Ga and 50% Mo", "family": "dipole layers between amorphous silica and largely crystalline hafnia", "design": {"dopant": "Ga", "codopant": "Mo", "share": 50}, "added_cations_1e14_per_cm2": {"Ga": 3.63, "Mo": 3.63}, "method": "Learned potentials made this structure. NEP89 quenched the two films, and PET-MAD relaxed them, and then, with every mass set to 25 u, melted the middle of the stack at 5000 K, held it at 3200 K for 4.5 ps, cooled it to 1400 K in 9 ps and then to 100 K, and relaxed it. r²SCAN at 500 eV (PAW, Γ point, dipole correction) then relaxed it for up to 12 steps, towards 0.12 eV/Å. Atoms tagged 0 stayed where the potentials put them, and those tagged 2 moved as one body. The undoped stacks' and crystalline oxides' values were calculated beforehand in the DFT code, with the same PAW files. A threshold shift is the vacuum step of a blank, which is the same stack with a layer of HfO₂, less this stack's.", "check_against_measurements": "This method missed its check: for six elements, differences between mean shifts were 0.32 V off, where 0.25 was allowed and predicting no change gives 0.44. That supports a large change's direction, and not its size. The other quantities are unchecked. No measured shift was compared for Ga. No measured shift was compared for Mo.", "limits": "There is no silicon channel, gate metal or fixed charge, and the layer was put at the interface by hand. The potentials have no explicit long-range electrostatics. PET-MAD's energies favour large dipoles more than r²SCAN's do, so it probably exaggerates differences between layers. The slab's free faces can set its gap. The melt's height is fixed by an assumed volume for each oxide, which the added thickness mostly repeats.", "note": "This is one small glass. Its step scatters from glass to glass by 0.6 to 1.2 V, depending on the layer, so only the mean of many is a prediction. A state's shares are as the DFT code divides it among the atoms, and another division would give other shares.", "zero_of_the_shifts": "The blank only adds HfO₂ to HfO₂, which should shift nothing, yet its vacuum step lies 0.26 ± 0.05 V from that of the stack with no layer, for an unknown cause. So the zero of these shifts is unsure by about that much, and those from the blank were mostly more negative than the measured ones.", "threshold_shift_of_all_cells_V": {"mean": -0.004, "standard_error": 0.075, "cells": 128, "mean_from_the_stack_with_no_layer": 0.261}, "r2SCAN": {"vacuum_step_hafnia_less_silica_eV": -1.701, "slab_gap_eV": 2.677, "highest_filled_state_shares": {"O": 0.94, "Si": 0.0, "Hf": 0.01, "Ga": 0.04, "Mo": 0.01}, "lowest_empty_state_shares": {"O": 0.39, "Si": 0.01, "Hf": 0.0, "Ga": 0.03, "Mo": 0.57}, "threshold_shift_V": -0.222, "largest_force_left_eV_per_angstrom": 0.741, "dopants": {"Ga": {"effective_coordination_number": 4.09, "oxygen_bond_angstrom": 1.868, "share_of_its_oxygens_on_Si": 0.07, "share_of_its_oxygens_on_Hf": 0.47}, "Mo": {"effective_coordination_number": 4.33, "oxygen_bond_angstrom": 1.806, "share_of_its_oxygens_on_Si": 0.28, "share_of_its_oxygens_on_Hf": 0.22}}, "Si_O_Si_bridges": 45, "oxygens_on_one_Si": 6, "O_O_bonds": 0}, "structure_from_the_learned_potentials": {"cell_angstrom": [10.5, 10.5, 30.0], "elements": "O O O O O Si O Si O O O O Si O Si O Si O Si O O O O Si O Si Si Si O Si O O O Si O Si Si O Si Si O O Si O O Si O Si O O O O O O O Si Si O O O O Si O O O O O O Si O O Si O O O O Hf O Hf Hf Hf Hf O O O O O O O Hf O O O O O O Hf O Hf Hf O O O O O O Hf O O O O Hf O Hf O O O Hf O Hf O O O O Hf O O O O O Hf Hf Hf O O Hf Hf O O Hf O Hf Hf Hf Ga O O O O O O O O O Ga O O Mo Ga Ga O O Mo O O O O O Mo Mo", "tags": "11101000101010011001111111101001000111111101001000110011101000000100001011211122222121222121112122121111212211212121222222112212221211111211211211111111111111111111111111", "positions_angstrom": [[1.52, 1.375, 11.965], [2.365, 7.622, 9.976], [6.068, 7.7, 11.865], [7.817, 4.798, 8.189], [7.803, 5.157, 15.568], [1.522, 1.25, 6.439], [5.402, 3.393, 7.932], [4.64, 0.647, 6.57], [5.859, 1.266, 13.135], [2.52, 8.545, 5.619], [4.198, 4.77, 9.929], [1.077, 5.396, 6.919], [4.82, 10.411, 9.541], [9.558, 6.74, 8.151], [8.636, 4.002, 7.033], [9.54, 0.971, 9.61], [2.002, 7.713, 11.549], [3.071, 0.876, 6.325], [10.462, 2.067, 8.792], [0.055, 4.702, 15.586], [1.394, 9.182, 11.873], [7.559, 6.952, 9.789], [5.707, 3.338, 11.544], [10.312, 5.349, 11.794], [0.504, 3.93, 12.192], [2.038, 10.476, 12.602], [4.684, 0.35, 13.771], [1.106, 8.886, 6.336], [9.276, 5.546, 13.09], [4.436, 5.568, 5.937], [0.708, 10.421, 5.876], [0.832, 2.899, 9.915], [4.964, 9.688, 5.936], [10.241, 6.297, 6.731], [1.336, 2.779, 5.833], [6.066, 1.78, 11.62], [4.845, 7.007, 12.728], [7.544, 1.548, 11.073], [4.373, 4.222, 11.431], [8.717, 0.431, 10.956], [3.361, 7.592, 12.411], [9.478, 5.254, 10.394], [2.011, 4.146, 6.465], [9.536, 0.514, 12.334], [1.316, 8.785, 7.963], [4.153, 4.334, 8.417], [2.987, 3.426, 11.672], [5.995, 3.208, 6.408], [0.04, 7.7, 5.953], [4.352, 5.691, 7.558], [0.892, 6.55, 11.828], [8.626, 2.919, 14.019], [7.597, 3.036, 6.302], [9.241, 5.176, 6.064], [3.22, 10.069, 9.641], [1.482, 2.876, 11.398], [6.908, 8.264, 10.544], [9.753, 3.099, 7.774], [5.782, 9.109, 9.698], [5.626, 4.54, 5.543], [3.855, 8.33, 7.858], [4.02, 8.399, 6.228], [4.667, 7.1, 5.492], [5.421, 1.825, 5.804], [1.115, 1.322, 7.984], [5.05, 1.022, 10.648], [2.792, 3.655, 7.819], [5.012, 0.698, 8.154], [2.661, 8.774, 8.88], [3.067, 4.83, 5.423], [4.678, 5.435, 12.41], [8.626, 5.834, 9.119], [5.686, 8.322, 20.781], [7.293, 0.38, 18.906], [2.158, 1.982, 24.575], [5.786, 5.553, 20.878], [3.997, 9.467, 20.465], [7.473, 5.392, 18.712], [7.408, 8.38, 24.148], [2.156, 5.794, 23.053], [0.407, 8.381, 24.151], [0.408, 3.13, 24.15], [7.408, 6.907, 22.76], [5.515, 3.868, 16.703], [0.407, 9.632, 22.566], [7.097, 8.644, 16.247], [0.408, 1.658, 22.761], [5.658, 7.235, 24.574], [0.408, 4.382, 22.568], [5.586, 1.581, 19.359], [9.155, 9.674, 24.522], [1.239, 8.286, 19.462], [2.184, 5.589, 20.781], [9.242, 3.037, 20.113], [9.156, 1.982, 24.574], [9.233, 8.325, 20.395], [3.908, 8.38, 24.152], [7.406, 1.657, 22.76], [5.631, 6.884, 19.291], [5.657, 5.794, 23.052], [0.306, 0.86, 19.263], [2.096, 2.975, 20.697], [5.64, 2.991, 20.842], [7.271, 7.979, 18.945], [2.157, 7.233, 24.577], [9.107, 5.493, 20.873], [5.656, 0.544, 23.05], [9.157, 7.233, 24.576], [5.645, 0.295, 20.937], [9.326, 7.693, 17.272], [3.905, 4.38, 22.569], [0.267, 9.731, 20.459], [7.407, 9.631, 22.564], [2.197, 6.619, 19.004], [3.905, 9.63, 22.567], [3.974, 0.283, 18.984], [2.155, 9.675, 24.525], [2.156, 0.545, 23.051], [0.408, 6.908, 22.761], [9.157, 0.545, 23.049], [5.657, 1.984, 24.575], [5.656, 4.426, 24.527], [0.246, 1.721, 15.082], [9.019, 0.264, 20.974], [7.407, 3.129, 24.151], [3.907, 1.658, 22.762], [2.496, 5.63, 17.076], [3.907, 6.906, 22.764], [7.405, 4.381, 22.567], [2.154, 4.424, 24.527], [8.935, 1.658, 18.508], [9.157, 5.794, 23.052], [7.443, 9.452, 20.41], [0.301, 5.693, 18.863], [1.05, 3.246, 18.404], [2.224, 1.547, 19.146], [3.899, 4.058, 20.491], [9.157, 4.423, 24.524], [2.202, 0.123, 20.873], [9.03, 6.857, 19.015], [5.658, 9.675, 24.524], [0.397, 4.188, 20.304], [7.444, 4.155, 20.448], [3.907, 3.129, 24.152], [9.316, 1.099, 14.027], [3.804, 7.878, 19.236], [4.26, 9.107, 16.635], [1.696, 10.465, 14.184], [3.829, 1.171, 14.886], [5.084, 7.021, 14.344], [2.349, 3.13, 15.727], [5.404, 9.539, 14.354], [7.075, 2.866, 18.832], [4.099, 5.376, 18.973], [1.319, 4.205, 16.87], [8.242, 0.013, 15.002], [9.558, 0.001, 17.318], [5.432, 8.256, 15.772], [7.237, 4.038, 17.24], [4.333, 5.145, 17.045], [8.741, 2.954, 17.001], [2.015, 0.784, 17.113], [9.041, 9.248, 16.162], [10.274, 8.827, 15.094], [8.083, 9.403, 10.802], [3.933, 2.746, 18.915], [5.324, 6.744, 17.086], [3.659, 10.424, 12.58], [9.09, 4.505, 14.616], [2.003, 1.365, 15.47]]}, "structure_after_r2SCAN": {"cell_angstrom": [10.5, 10.5, 30.0], "elements": "O O O O O Si O Si O O O O Si O Si O Si O Si O O O O Si O Si Si Si O Si O O O Si O Si Si O Si Si O O Si O O Si O Si O O O O O O O Si Si O O O O Si O O O O O O Si O O Si O O O O Hf O Hf Hf Hf Hf O O O O O O O Hf O O O O O O Hf O Hf Hf O O O O O O Hf O O O O Hf O Hf O O O Hf O Hf O O O O Hf O O O O O Hf Hf Hf O O Hf Hf O O Hf O Hf Hf Hf Ga O O O O O O O O O Ga O O Mo Ga Ga O O Mo O O O O O Mo Mo", "tags": "11101000101010011001111111101001000111111101001000110011101000000100001011211122222121222121112122121111212211212121222222112212221211111211211211111111111111111111111111", "positions_angstrom": [[1.562, 1.362, 11.81], [2.353, 7.603, 9.953], [6.038, 7.709, 11.842], [7.817, 4.798, 8.189], [7.604, 5.107, 15.377], [1.522, 1.25, 6.439], [5.402, 3.393, 7.932], [4.64, 0.647, 6.57], [5.815, 1.297, 13.143], [2.52, 8.545, 5.619], [4.191, 4.78, 9.924], [1.077, 5.396, 6.919], [4.823, 10.396, 9.53], [9.558, 6.74, 8.151], [8.636, 4.002, 7.033], [9.518, 0.974, 9.57], [1.974, 7.682, 11.52], [3.071, 0.876, 6.325], [10.462, 2.067, 8.792], [-0.106, 4.722, 15.466], [1.379, 9.159, 11.84], [7.563, 6.948, 9.793], [5.699, 3.325, 11.499], [10.285, 5.317, 11.78], [0.495, 3.906, 12.177], [2.016, 10.483, 12.515], [4.641, 0.362, 13.748], [1.106, 8.886, 6.336], [9.2, 5.487, 13.029], [4.436, 5.568, 5.937], [0.708, 10.421, 5.876], [0.824, 2.941, 9.88], [4.964, 9.688, 5.936], [10.241, 6.297, 6.731], [1.336, 2.779, 5.833], [6.065, 1.774, 11.618], [4.822, 7.008, 12.713], [7.555, 1.538, 11.106], [4.378, 4.228, 11.421], [8.715, 0.418, 10.914], [3.33, 7.552, 12.371], [9.476, 5.226, 10.373], [2.011, 4.146, 6.465], [9.608, 0.493, 12.242], [1.316, 8.785, 7.963], [4.153, 4.334, 8.417], [2.981, 3.452, 11.671], [5.995, 3.208, 6.408], [0.04, 7.7, 5.953], [4.352, 5.691, 7.558], [0.857, 6.527, 11.814], [8.494, 2.838, 13.845], [7.597, 3.036, 6.302], [9.241, 5.176, 6.064], [3.22, 10.063, 9.647], [1.489, 2.892, 11.35], [6.891, 8.256, 10.528], [9.753, 3.099, 7.774], [5.774, 9.088, 9.662], [5.626, 4.54, 5.543], [3.855, 8.33, 7.858], [4.02, 8.399, 6.228], [4.667, 7.1, 5.492], [5.421, 1.825, 5.804], [1.115, 1.322, 7.984], [5.073, 0.979, 10.658], [2.792, 3.655, 7.819], [5.012, 0.698, 8.154], [2.661, 8.774, 8.88], [3.067, 4.83, 5.423], [4.706, 5.428, 12.404], [8.626, 5.834, 9.119], [5.46, 8.39, 20.566], [7.072, 0.453, 18.745], [1.923, 2.033, 24.374], [5.552, 5.61, 20.674], [3.748, 9.526, 20.261], [7.254, 5.436, 18.518], [7.173, 8.431, 23.948], [1.921, 5.844, 22.852], [0.172, 8.432, 23.95], [0.173, 3.18, 23.95], [7.173, 6.958, 22.56], [5.282, 3.962, 16.48], [0.172, 9.682, 22.365], [7.44, 8.152, 15.622], [0.173, 1.709, 22.56], [5.424, 7.286, 24.374], [0.173, 4.432, 22.367], [5.352, 1.629, 19.155], [8.92, 9.725, 24.321], [1.085, 8.375, 19.352], [1.99, 5.655, 20.588], [9.014, 3.115, 19.904], [8.922, 2.033, 24.373], [9.024, 8.401, 20.213], [3.673, 8.43, 23.951], [7.172, 1.708, 22.559], [5.411, 6.965, 19.095], [5.422, 5.844, 22.852], [0.091, 0.979, 19.102], [1.882, 3.047, 20.533], [5.425, 3.039, 20.64], [7.087, 8.027, 18.746], [1.922, 7.284, 24.376], [8.863, 5.555, 20.687], [5.421, 0.595, 22.849], [8.922, 7.284, 24.375], [5.398, 0.348, 20.736], [9.325, 7.683, 17.194], [3.67, 4.43, 22.368], [0.045, 9.816, 20.267], [7.172, 9.681, 22.364], [1.978, 6.695, 18.815], [3.67, 9.68, 22.366], [3.725, 0.352, 18.807], [1.92, 9.726, 24.324], [1.922, 0.595, 22.85], [0.173, 6.959, 22.561], [8.922, 0.596, 22.848], [5.422, 2.035, 24.374], [5.422, 4.476, 24.326], [0.176, 1.837, 14.95], [8.785, 0.339, 20.771], [7.172, 3.18, 23.95], [3.672, 1.708, 22.561], [2.296, 5.764, 16.866], [3.672, 6.957, 22.564], [7.17, 4.431, 22.367], [1.919, 4.475, 24.327], [8.708, 1.699, 18.332], [8.923, 5.845, 22.851], [7.22, 9.513, 20.21], [0.106, 5.756, 18.724], [0.882, 3.34, 18.228], [2.011, 1.629, 18.984], [3.688, 4.134, 20.288], [8.922, 4.474, 24.323], [1.974, 0.203, 20.694], [8.811, 6.881, 18.899], [5.423, 9.726, 24.323], [0.194, 4.236, 20.121], [7.206, 4.198, 20.244], [3.672, 3.18, 23.951], [9.316, 1.098, 13.91], [3.591, 7.947, 19.019], [5.262, 9.407, 16.899], [1.608, 10.581, 14.07], [3.766, 1.166, 14.865], [5.019, 7.065, 14.316], [2.282, 3.238, 15.6], [5.364, 9.556, 14.33], [6.84, 2.924, 18.612], [3.886, 5.45, 18.756], [1.181, 4.289, 16.702], [8.365, -0.169, 14.79], [9.312, -0.015, 17.268], [5.698, 8.28, 15.69], [7.002, 4.076, 17.035], [4.125, 5.257, 16.823], [8.517, 2.982, 16.782], [1.844, 0.85, 16.972], [9.168, 9.188, 16.043], [10.644, 8.912, 15.289], [8.06, 9.402, 10.778], [3.712, 2.826, 18.727], [5.149, 6.832, 16.917], [3.635, 10.401, 12.561], [8.935, 4.412, 14.52], [1.935, 1.474, 15.35]]}, "run_times": ["melt and quench of 2 cells with the learned potential PET-MAD, 64 runs (170 atoms): 2,516 to 6,238 s each on 4 vCPUs (AMD EPYC, Intel Xeon).", "r²SCAN relaxation, 128 runs (170 atoms): 104 to 777 s each on 16 vCPUs (AMD EPYC, Intel Xeon).", "HSE06 single point, 4 runs (170 atoms): 717 to 987 s each on 16 vCPUs (AMD EPYC, Intel Xeon)."]}